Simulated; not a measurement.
{"formula": "GeSiO4", "space_group": "I-4", "property": "elastic stiffness", "method": {"name": "r²SCAN, from the stresses under strains of about 1% with the atoms relaxed, at 0 K", "program": "dft", "known_error": "In our tests of r²SCAN on semiconductors and insulators without moments, the bulk modulus was typically 6% from the measured one (167 crystals), and the shear modulus 4%, mostly too high (57)."}, "notes": ["The constants are the independent ones, in Voigt's notation, with x along a and y in the plane of a and b.", "The first three moduli are a polycrystal's, as Hill's means of Reuss's and Voigt's bounds, and they give the sound speeds and the Debye temperature. The hydrostatic bulk modulus is a single crystal's, in the limit of zero pressure. The minimum conductivity is Cahill's estimate of what vibrations alone would carry in the same solid fully disordered, at high temperature, and isn't the crystal's.", "An elastically stable crystal can still have unstable vibrations.", "The remaining notes are on the crystal's structure and ground state.", "The gap in r²SCAN is typically 20 to 30% too narrow, by our tests."], "structure": {"cell": {"a": 4.965, "c": 7.439}, "sites": [["Ge", "2a", 0, 0, 0], ["Si", "2c", 0, 0.5, 0.25], ["O", "8g", 0.1288, 0.2606, 0.1294]], "relaxed_in": "r²SCAN", "starting_structure": "a calculated one from the Alexandria database"}, "values": {"bulk_modulus_GPa": 28.1, "shear_modulus_GPa": 25.2, "young_modulus_GPa": 58.2, "poisson_ratio": 0.16, "elastically_stable": true, "elastic_constants_GPa": {"C11": 73.3, "C12": -19.1, "C13": 22.1, "C33": 70.6, "C44": 23.1, "C66": 24.2, "C16": -1.0}, "density_g_per_cm3": 2.98, "hydrostatic_bulk_modulus_GPa": 26.6, "bulk_modulus_bounds_GPa": [26.6, 29.7], "shear_modulus_bounds_GPa": [23.5, 26.9], "universal_anisotropy_index": 0.83, "bulk_over_shear_modulus": 1.12, "young_moduli_along_x_y_z_GPa": [56.2, 56.2, 52.6], "linear_compressibilities_along_x_y_z_per_TPa": [17.0, 17.0, 3.51], "longitudinal_sound_speed_km_per_s": 4.55, "transverse_sound_speed_km_per_s": 2.91, "mean_sound_speed_km_per_s": 3.19, "debye_temperature_K": 383, "minimum_lattice_thermal_conductivity_W_per_m_K": 0.94}, "ground_state": {"method": "r²SCAN", "program": "dft", "energy_above_hull_meV_per_atom": 50, "magnetic_order": "none"}, "run_times": {"this_property": ["r²SCAN relaxation in a fixed cell for the elastic constants, 3 runs (6 atoms, 6×6×6 k-mesh): from 9 s (3 steps) to 17 s (4 steps) on 4 vCPUs, summing to 42 s.", "r²SCAN relaxation in a fixed cell for the elastic constants, 2 runs (6 atoms, 6×6×6 k-mesh, 5 steps): 8 to 13 s each on 16 vCPUs (AMD EPYC).", "Together these used 8.4 vCPU-minutes."]}}